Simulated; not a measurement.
{"formula": "CoPd3O6", "space_group": "Cmmm", "property": "effective masses", "method": {"name": "r²SCAN+U without spin–orbit coupling or phonons, as the bare bands' conductivity masses, averaged over each edge's carriers at 300 K", "program": "The DFT code and BoltzTraP2 26.3.1", "known_error": "We have no test on magnets, whose masses depend strongly on the functional and the U."}, "notes": ["A carrier's mass is the harmonic mean over directions.", "The distance to the next band is the least at one k-point, among the states within 0.1 eV of the edge.", "The moments are held in their order, which a real crystal may have lost at 300 K. Another order, even of nearly the same energy, can halve or double a heavy mass.", "These masses can depend strongly on the U, and with the same U two codes differed by a quarter in one of our tests. Real carriers in such a crystal may hop as small polarons, which are left out.", "The remaining notes are on the crystal's structure and ground state.", "In our tests on oxides, the gap in r²SCAN with a U missed measured ones by 0.5 eV on average, and was about as often too wide as too narrow.", "r²SCAN+U can choose the wrong magnetic order, or give one to a crystal that really has none."], "caution": "Some of these results are doubtful; see the notes after them.", "values": {"electron_mass_mₑ": 1.7, "electron_masses_by_direction_mₑ": {"along c": 1.5, "along a": 1.5, "along b": 2.5}, "electron_density_of_states_mass_mₑ": 3.1, "effective_density_of_conduction_states_at_300_K_per_cm3": 1.4e+20, "distance_to_the_next_conduction_band_of_its_spin_eV": 0.03, "hole_mass_mₑ": 1.4, "hole_masses_by_direction_mₑ": {"along c": 0.53, "along a": 6.3, "along b": 24}, "hole_density_of_states_mass_mₑ": 4.1, "effective_density_of_valence_states_at_300_K_per_cm3": 2.1e+20, "distance_to_the_next_valence_band_of_its_spin_eV": 0.43}, "structure": {"cell": {"a": 7.064, "b": 9.897, "c": 3.129}, "sites": [["Co", "2a", 0, 0, 0], ["Pd", "2b", 0.5, 0, 0], ["Pd", "4f", 0.25, 0.25, 0.5], ["O", "4j", 0, 0.1492, 0.5], ["O", "8p", 0.211, 0.3733, 0]], "relaxed_in": "r²SCAN+U (U = 2.3 eV on Co)", "starting_structure": "a calculated one from the Open Quantum Materials Database"}, "ground_state": {"method": "r²SCAN+U", "program": "dft", "energy_above_hull_meV_per_atom": 0, "magnetic_order": "antiferromagnetic"}, "notes_on_the_results": {"notes": ["The gap of these bands, 0.47 eV, is well under HSE06's, 1.27, but HSE06 can overstate the gaps of such compounds, so either may be the nearer.", "The real crystal may be a metal, without these band edges.", "The magnetic cell is twice as large as the crystal's primitive cell. That folds the bands, so the next band can be the same one, brought from another wavevector."]}, "run_times": {"this_property": ["r²SCAN+U single point with band energies, 7 runs (20 atoms, 180 k-points, spin-polarised): from 12 s (bands at 1 k-point) to 72 s (bands at 320 k-points) on 16 vCPUs (AMD EPYC), summing to 4.7 min.", "BoltzTraP2, band interpolation and Boltzmann transport (20 atoms, 8 bands, 593 irreducible k-points): 26 s on 4 vCPUs (Intel Xeon).", "Together these used 76 vCPU-minutes."]}}